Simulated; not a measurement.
{"formula": "Sr2CmO4", "space_group": "Pbam", "property": "effective masses", "method": {"name": "r²SCAN without spin–orbit coupling or phonons, as the bare bands' conductivity masses, averaged over each edge's carriers at 300 K", "program": "The DFT code and BoltzTraP2 26.3.1"}, "notes": ["A carrier's mass is the harmonic mean over directions.", "The distance to the next band is the least at one k-point, among the states within 0.1 eV of the edge.", "The moments are held in their order, which a real crystal may have lost at 300 K. Another order, even of nearly the same energy, can halve or double a heavy mass.", "Values are capped at 50 mₑ. A heavier mass is only rough, and the interpolation's noise can make it far too light.", "In reality an actinide's 5f bands are much changed by spin–orbit coupling and by correlation, which are left out, so the figures for any edge that is made of them are only a rough guide.", "The remaining notes are on the crystal's structure and ground state.", "Nearly all the compounds of Cm from which the hull is built are copies of like elements' compounds, so a missing competing phase is likelier than usual.", "A partly filled 5f shell has several states in r²SCAN, and a calculation can end in one that is up to 0.1 eV per atom above the lowest, with another gap and another ranking of the magnetic orders.", "The ground state's moments on curium are the spins alone, without the orbital moments that spin–orbit coupling brings. The real moments on curium, and their order, may be quite different, or they may vanish.", "r²SCAN puts the filled 5f levels of curium too high and the empty ones too low, so the real gap may be much wider than r²SCAN's, as it was by 1.5 to 2 eV in our tests of three dioxides.", "r²SCAN can choose the wrong magnetic order, or give one to a crystal that really has none."], "caution": "Some of these results are doubtful; see the notes after them.", "values": {"electron_mass_mₑ": 3.4, "electron_masses_by_direction_mₑ": {"along b": 2.1, "along c": 4.0, "along a": 6.5}, "electron_density_of_states_mass_mₑ": 4.5, "effective_density_of_conduction_states_at_300_K_per_cm3": 2.4e+20, "distance_to_the_next_conduction_band_of_its_spin_eV": 0.13, "hole_mass_mₑ": 3.5, "hole_masses_by_direction_mₑ": {"along c": 2.0, "along a": 2.9, "along b": "over 50"}, "hole_density_of_states_mass_mₑ": 7.0, "effective_density_of_valence_states_at_300_K_per_cm3": 4.7e+20, "distance_to_the_next_valence_band_of_its_spin_eV": 0.0}, "structure": {"cell": {"a": 6.169, "b": 10.082, "c": 3.627}, "sites": [["Sr", "4g", 0.0696, 0.3227, 0], ["Cm", "2b", 0, 0, 0.5], ["O", "4g", 0.2311, 0.0478, 0], ["O", "4h", 0.1368, 0.8085, 0.5]], "relaxed_in": "r²SCAN", "starting_structure": "a guess, made by putting other elements into another crystal's structure, with its cell estimated from like compounds, by learned potentials and a fit to DFT's volumes"}, "ground_state": {"method": "r²SCAN", "program": "dft", "energy_above_hull_meV_per_atom": 0, "magnetic_order": "antiferromagnetic"}, "notes_on_the_results": {"notes": ["Holes: 2.01 mₑ along c, 2.86 along a and 280 along b, with a harmonic mean of 3.53. Their density-of-states mass, with all bands and valleys, is 7.02 mₑ. Two bands of one spin meet at the edge, to within 5 meV.", "The gap of these bands, 0.57 eV, is well under HSE06's, 1.80, so their edges may be other states than the real ones, or have other shapes.", "The magnetic cell is twice as large as the crystal's primitive cell. That folds the bands, so the next band can be the same one, brought from another wavevector."], "on_the_method": {"known_error": "We have no test on magnets or on bands as narrow as its electrons' and holes', whose masses depend strongly on the functional, and whose real carriers often hop as small polarons."}}, "run_times": {"this_property": ["r²SCAN single point with band energies, 7 runs (28 atoms, 90 k-points, spin-polarised): from 48 s (bands at 10 k-points) to 8.1 min (bands at 320 k-points) on 16 vCPUs (Intel Xeon), summing to 20 min.", "BoltzTraP2, band interpolation and Boltzmann transport (28 atoms, 12 bands, 366 irreducible k-points): 13 s on 4 vCPUs (AMD EPYC).", "Together these used 5.5 vCPU-hours."]}}